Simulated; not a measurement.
{"series": "Gases splitting across Ga–O in amorphous InGaZnO₄", "what_changes": "the gas", "about": "These values are gathered from the members' own records, and the series may have further members that aren't given here. A pair of members is compared in the methods that have both. The methods disagree on it if two put it in opposite orders, each by more than any stated margin, and it's otherwise too close to tell if one is within that margin. Signs are counted likewise. A percentage is null where the mean size is within the margin. Agreement between methods doesn't show that they're right.", "quantities": [{"quantity": "the lowest top over the free gas, in eV", "methods_and_checks": ["Plane-wave PAW DFT in VASP 6.6.1, at Γ, in periodic amorphous cells with no surface, which a learned potential quenched or annealed and DFT relaxed. The learned potential PET-MAD searched the bonds, and r²SCAN+rVV10 repeated a few. The other methods are single points at its structures. A molecule H–Y splits across a bond M–X, to give M–Y and X–H. It reacts, with no second one to help it, and energies have no zero-point term. A top is a path's highest saddle, and its barrier counts from the lowest minimum found before it, inside the film. A lowest value is among the few bonds that DFT repeated, and a typical one is a mean over about three near the potential's median. Energies over the free gas include the strain of making room in a cell of fixed volume, which a surface would spare, and which can outweigh the bonds' own energies in a dense film or for a large molecule. At a metal, Y usually ends among several cations, of which M is only one and needn't be the nearest, so a film's different bonds can give much the same products. In a silicate X may have no second Si, so that the reaction there cuts no bridge between two Si. These reactions missed our thin check against measurements: the lowest energies of reaction were about 1.1 eV (530%) too low, the measured ones lay between our lowest and typical ones, and one of three orders was wrong. In small molecules all four functionals put such tops about 0.2 eV (15%) under CCSD(T)'s, so their agreement doesn't bound the error. A typical value is also unsure by about 0.2 eV (11 to 27%), from the choice of bonds. In films with a metal, a harder search moved values by up to 0.4 eV (about half their size), and a large molecule's typical ones by far more."], "members": [{"member": "H₂", "note": "M and X stay bonded.", "r²SCAN+rVV10": 0.99, "r²SCAN": 1.11, "rev-vdW-DF2": 1.11, "PBE0-D3(BJ)": 0.93}, {"member": "NH₃", "r²SCAN+rVV10": 0.17, "r²SCAN": 0.52, "rev-vdW-DF2": 0.42, "PBE0-D3(BJ)": 0.26}, {"member": "H₂O", "note": "Of the 6 bonds studied, the molecule falls apart from a start with the bond already open at 1 and splits at another bond first at 1. The lowest start from which it falls apart lies about 0.2 eV under the free gas, in r²SCAN+rVV10. The path's own end is only 0.05 eV under its top, so the way on to the products' lowest form may pass higher.", "r²SCAN+rVV10": -0.34, "r²SCAN": -0.06, "rev-vdW-DF2": -0.01, "PBE0-D3(BJ)": -0.18}, {"member": "CH₃OH", "note": "Of the 6 bonds studied, the molecule falls apart from a start with the bond already open at 1 and falls apart with no barrier once it's put there at 1. The lowest start from which it falls apart lies about 2.1 eV over the free gas, in r²SCAN+rVV10. By the potential, the molecule splits at another bond first at 6 of 24 random bonds, so it may have easier ways to react.", "r²SCAN+rVV10": 0.56, "r²SCAN": 1.12, "rev-vdW-DF2": 0.93, "PBE0-D3(BJ)": 0.73}, {"member": "HF", "note": "Of the 7 bonds studied, the molecule falls apart with no barrier once it's put there at 6 and splits at another bond first at 1. The lowest start with no barrier lies about 0.8 eV under the free gas, in r²SCAN+rVV10. By the potential, the molecule splits at another bond first at 6 of 24 random bonds, so it may have easier ways to react."}, {"member": "HCl", "note": "Of the 5 bonds studied, the molecule falls apart with no barrier once it's put there at 5. The lowest start with no barrier lies about 0.6 eV over the free gas, in r²SCAN+rVV10."}, {"member": "HBr", "note": "Of the 6 bonds studied, the molecule falls apart with no barrier once it's put there at 5 and splits at another bond first at 1. The lowest start with no barrier lies about 0.7 eV over the free gas, in r²SCAN+rVV10."}], "agreement": {"margin": 0.1, "all methods": {"on_each_member's_sign": {"agree": 3, "disagree": 0, "too_close_to_tell": 1}, "on_each_pair's_order": {"agree": 5, "disagree": 0, "too_close_to_tell": 1}}, "r²SCAN against r²SCAN+rVV10": {"on_each_member's_sign": {"agree": 3, "disagree": 0, "too_close_to_tell": 1}, "on_each_pair's_order": {"agree": 5, "disagree": 0, "too_close_to_tell": 1}, "mean_difference": 0.328, "mean_absolute_difference_as_percent_of_the_mean_size": 63.6, "mean_absolute_difference_in_changes_between_members_as_percent_of_their_mean_size": 31.7}, "rev-vdW-DF2 against r²SCAN+rVV10": {"on_each_member's_sign": {"agree": 3, "disagree": 0, "too_close_to_tell": 1}, "on_each_pair's_order": {"agree": 6, "disagree": 0}, "mean_difference": 0.268, "mean_absolute_difference_as_percent_of_the_mean_size": 51.9, "mean_absolute_difference_in_changes_between_members_as_percent_of_their_mean_size": 18.9}, "PBE0-D3(BJ) against r²SCAN+rVV10": {"on_each_member's_sign": {"agree": 4, "disagree": 0}, "on_each_pair's_order": {"agree": 6, "disagree": 0}, "mean_difference": 0.09, "mean_absolute_difference_as_percent_of_the_mean_size": 23.3, "mean_absolute_difference_in_changes_between_members_as_percent_of_their_mean_size": 17.4}}}, {"quantity": "the barrier at the bond with the lowest top, in eV", "methods_and_checks": ["Plane-wave PAW DFT in VASP 6.6.1, at Γ, in periodic amorphous cells with no surface, which a learned potential quenched or annealed and DFT relaxed. The learned potential PET-MAD searched the bonds, and r²SCAN+rVV10 repeated a few. The other methods are single points at its structures. A molecule H–Y splits across a bond M–X, to give M–Y and X–H. It reacts, with no second one to help it, and energies have no zero-point term. A top is a path's highest saddle, and its barrier counts from the lowest minimum found before it, inside the film. A lowest value is among the few bonds that DFT repeated, and a typical one is a mean over about three near the potential's median. Energies over the free gas include the strain of making room in a cell of fixed volume, which a surface would spare, and which can outweigh the bonds' own energies in a dense film or for a large molecule. At a metal, Y usually ends among several cations, of which M is only one and needn't be the nearest, so a film's different bonds can give much the same products. In a silicate X may have no second Si, so that the reaction there cuts no bridge between two Si. These reactions missed our thin check against measurements: the lowest energies of reaction were about 1.1 eV (530%) too low, the measured ones lay between our lowest and typical ones, and one of three orders was wrong. In small molecules all four functionals put such tops about 0.2 eV (15%) under CCSD(T)'s, so their agreement doesn't bound the error. A typical value is also unsure by about 0.2 eV (11 to 27%), from the choice of bonds. In films with a metal, a harder search moved values by up to 0.4 eV (about half their size), and a large molecule's typical ones by far more."], "members": [{"member": "H₂", "note": "M and X stay bonded.", "r²SCAN+rVV10": 0.11, "r²SCAN": 0.12, "rev-vdW-DF2": 0.1, "PBE0-D3(BJ)": 0.13}, {"member": "NH₃", "r²SCAN+rVV10": 1.04, "r²SCAN": 1.04, "rev-vdW-DF2": 1.03, "PBE0-D3(BJ)": 1.1}, {"member": "H₂O", "note": "Of the 6 bonds studied, the molecule falls apart from a start with the bond already open at 1 and splits at another bond first at 1. The path's own end is only 0.05 eV under its top, so the way on to the products' lowest form may pass higher.", "r²SCAN+rVV10": 0.87, "r²SCAN": 0.87, "rev-vdW-DF2": 0.98, "PBE0-D3(BJ)": 0.9}, {"member": "CH₃OH", "note": "Of the 6 bonds studied, the molecule falls apart from a start with the bond already open at 1 and falls apart with no barrier once it's put there at 1. By the potential, the molecule splits at another bond first at 6 of 24 random bonds, so it may have easier ways to react.", "r²SCAN+rVV10": 0.2, "r²SCAN": 0.21, "rev-vdW-DF2": 0.15, "PBE0-D3(BJ)": 0.24}, {"member": "HF", "note": "Of the 7 bonds studied, the molecule falls apart with no barrier once it's put there at 6 and splits at another bond first at 1. By the potential, the molecule splits at another bond first at 6 of 24 random bonds, so it may have easier ways to react."}, {"member": "HCl", "note": "Of the 5 bonds studied, the molecule falls apart with no barrier once it's put there at 5."}, {"member": "HBr", "note": "Of the 6 bonds studied, the molecule falls apart with no barrier once it's put there at 5 and splits at another bond first at 1."}], "agreement": {"margin": 0.1, "all methods": {"on_each_member's_sign": {"agree": 3, "disagree": 0, "too_close_to_tell": 1}, "on_each_pair's_order": {"agree": 4, "disagree": 0, "too_close_to_tell": 2}}, "r²SCAN against r²SCAN+rVV10": {"on_each_member's_sign": {"agree": 4, "disagree": 0}, "on_each_pair's_order": {"agree": 5, "disagree": 0, "too_close_to_tell": 1}, "mean_difference": 0.005, "mean_absolute_difference_as_percent_of_the_mean_size": 0.9, "mean_absolute_difference_in_changes_between_members_as_percent_of_their_mean_size": 1.2}, "rev-vdW-DF2 against r²SCAN+rVV10": {"on_each_member's_sign": {"agree": 3, "disagree": 0, "too_close_to_tell": 1}, "on_each_pair's_order": {"agree": 4, "disagree": 0, "too_close_to_tell": 2}, "mean_difference": 0.01, "mean_absolute_difference_as_percent_of_the_mean_size": 8.1, "mean_absolute_difference_in_changes_between_members_as_percent_of_their_mean_size": 13.9}, "PBE0-D3(BJ) against r²SCAN+rVV10": {"on_each_member's_sign": {"agree": 4, "disagree": 0}, "on_each_pair's_order": {"agree": 5, "disagree": 0, "too_close_to_tell": 1}, "mean_difference": 0.0375, "mean_absolute_difference_as_percent_of_the_mean_size": 6.8, "mean_absolute_difference_in_changes_between_members_as_percent_of_their_mean_size": 3.8}}}, {"quantity": "the lowest energy of reaction, in eV", "methods_and_checks": ["Plane-wave PAW DFT in VASP 6.6.1, at Γ, in periodic amorphous cells with no surface, which a learned potential quenched or annealed and DFT relaxed. The learned potential PET-MAD searched the bonds, and r²SCAN+rVV10 repeated a few. The other methods are single points at its structures. A molecule H–Y splits across a bond M–X, to give M–Y and X–H. It reacts, with no second one to help it, and energies have no zero-point term. A top is a path's highest saddle, and its barrier counts from the lowest minimum found before it, inside the film. A lowest value is among the few bonds that DFT repeated, and a typical one is a mean over about three near the potential's median. Energies over the free gas include the strain of making room in a cell of fixed volume, which a surface would spare, and which can outweigh the bonds' own energies in a dense film or for a large molecule. At a metal, Y usually ends among several cations, of which M is only one and needn't be the nearest, so a film's different bonds can give much the same products. In a silicate X may have no second Si, so that the reaction there cuts no bridge between two Si. These reactions missed our thin check against measurements: the lowest energies of reaction were about 1.1 eV (530%) too low, the measured ones lay between our lowest and typical ones, and one of three orders was wrong. In small molecules all four functionals put such tops about 0.2 eV (15%) under CCSD(T)'s, so their agreement doesn't bound the error. A typical value is also unsure by about 0.2 eV (11 to 27%), from the choice of bonds. In films with a metal, a harder search moved values by up to 0.4 eV (about half their size), and a large molecule's typical ones by far more."], "members": [{"member": "H₂", "note": "H₂ might instead reduce the cations, with both H on O, which wasn't searched, and may end far lower.", "r²SCAN+rVV10": -0.17, "r²SCAN": -0.04, "rev-vdW-DF2": -0.01, "PBE0-D3(BJ)": -0.27}, {"member": "NH₃", "note": "M and X stay bonded. With the gas taken from the path's start, the film relaxes to a form 0.11 eV over its first, so energies over the bare film may be too high by as much, and the barrier off by as much.", "r²SCAN+rVV10": -0.22, "r²SCAN": 0.12, "rev-vdW-DF2": 0.18, "PBE0-D3(BJ)": -0.31}, {"member": "H₂O", "note": "M and X stay bonded.", "r²SCAN+rVV10": -0.9, "r²SCAN": -0.58, "rev-vdW-DF2": -0.9, "PBE0-D3(BJ)": -0.57}, {"member": "CH₃OH", "r²SCAN+rVV10": -0.08, "r²SCAN": 0.49, "rev-vdW-DF2": 0.36, "PBE0-D3(BJ)": 0.1}, {"member": "HF", "note": "M and X stay bonded.", "r²SCAN+rVV10": -1.5, "r²SCAN": -1.29, "rev-vdW-DF2": -1.05, "PBE0-D3(BJ)": -1.34}, {"member": "HCl", "note": "With the gas taken from the path's start, the film relaxes to a form 0.46 eV over its first, so energies over the bare film may be too high by as much.", "r²SCAN+rVV10": -1.11, "r²SCAN": -0.63, "rev-vdW-DF2": -1.19, "PBE0-D3(BJ)": -0.65}, {"member": "HBr", "note": "With the gas taken from the path's start, the film relaxes to a form 0.53 eV over its first, so energies over the bare film may be too high by as much.", "r²SCAN+rVV10": -0.99, "r²SCAN": -0.44, "rev-vdW-DF2": -1.03, "PBE0-D3(BJ)": -0.64}], "agreement": {"margin": 0.1, "all methods": {"on_each_member's_sign": {"agree": 4, "disagree": 1, "too_close_to_tell": 2}, "on_each_pair's_order": {"agree": 14, "disagree": 2, "too_close_to_tell": 5}}, "r²SCAN against r²SCAN+rVV10": {"on_each_member's_sign": {"agree": 4, "disagree": 1, "too_close_to_tell": 2}, "on_each_pair's_order": {"agree": 17, "disagree": 0, "too_close_to_tell": 4}, "mean_difference": 0.371, "mean_absolute_difference_as_percent_of_the_mean_size": 52.3, "mean_absolute_difference_in_changes_between_members_as_percent_of_their_mean_size": 31.3}, "rev-vdW-DF2 against r²SCAN+rVV10": {"on_each_member's_sign": {"agree": 4, "disagree": 1, "too_close_to_tell": 2}, "on_each_pair's_order": {"agree": 16, "disagree": 1, "too_close_to_tell": 4}, "mean_difference": 0.19, "mean_absolute_difference_as_percent_of_the_mean_size": 31.6, "mean_absolute_difference_in_changes_between_members_as_percent_of_their_mean_size": 42.7}, "PBE0-D3(BJ) against r²SCAN+rVV10": {"on_each_member's_sign": {"agree": 6, "disagree": 0, "too_close_to_tell": 1}, "on_each_pair's_order": {"agree": 16, "disagree": 0, "too_close_to_tell": 5}, "mean_difference": 0.184, "mean_absolute_difference_as_percent_of_the_mean_size": 33.6, "mean_absolute_difference_in_changes_between_members_as_percent_of_their_mean_size": 39.5}}}, {"quantity": "a typical top over the free gas, in eV", "methods_and_checks": ["Plane-wave PAW DFT in VASP 6.6.1, at Γ, in periodic amorphous cells with no surface, which a learned potential quenched or annealed and DFT relaxed. The learned potential PET-MAD searched the bonds, and r²SCAN+rVV10 repeated a few. The other methods are single points at its structures. A molecule H–Y splits across a bond M–X, to give M–Y and X–H. It reacts, with no second one to help it, and energies have no zero-point term. A top is a path's highest saddle, and its barrier counts from the lowest minimum found before it, inside the film. A lowest value is among the few bonds that DFT repeated, and a typical one is a mean over about three near the potential's median. Energies over the free gas include the strain of making room in a cell of fixed volume, which a surface would spare, and which can outweigh the bonds' own energies in a dense film or for a large molecule. At a metal, Y usually ends among several cations, of which M is only one and needn't be the nearest, so a film's different bonds can give much the same products. In a silicate X may have no second Si, so that the reaction there cuts no bridge between two Si. These reactions missed our thin check against measurements: the lowest energies of reaction were about 1.1 eV (530%) too low, the measured ones lay between our lowest and typical ones, and one of three orders was wrong. In small molecules all four functionals put such tops about 0.2 eV (15%) under CCSD(T)'s, so their agreement doesn't bound the error. A typical value is also unsure by about 0.2 eV (11 to 27%), from the choice of bonds. In films with a metal, a harder search moved values by up to 0.4 eV (about half their size), and a large molecule's typical ones by far more."], "members": [{"member": "H₂", "note": "It's over 3 bonds. M and X stay bonded at 1 of them.", "r²SCAN+rVV10": 2.1, "r²SCAN": 2.23, "rev-vdW-DF2": 2.13, "PBE0-D3(BJ)": 2.12}, {"member": "NH₃", "note": "It's over 3 bonds. M and X stay bonded at 3 of them. A doubt at one of them: With the gas taken from the path's start, the film relaxes to a form 0.72 eV over its first, so energies over the bare film may be too high by as much, and the barrier off by as much.", "r²SCAN+rVV10": 2.19, "r²SCAN": 2.54, "rev-vdW-DF2": 2.49, "PBE0-D3(BJ)": 2.22}, {"member": "H₂O", "note": "It's over 3 bonds. The potential found a path of this reaction's own at only 14 of 24 random bonds. M and X stay bonded at 3 of them. A doubt at one of them: With the gas taken from the path's start, the film relaxes to a form 0.33 eV over its first, so energies over the bare film may be too high by as much, and the barrier off by as much. A doubt at one of them: The path's stretches weren't all joined by saddles' own descents, so it may have a further hump.", "r²SCAN+rVV10": 1.23, "r²SCAN": 1.51, "rev-vdW-DF2": 1.54, "PBE0-D3(BJ)": 1.4}, {"member": "CH₃OH", "note": "Of the 3 typical bonds studied, the molecule falls apart from a start with the bond already open at 1 and falls apart with no barrier once it's put there at 1."}, {"member": "HF", "note": "Of the 3 typical bonds studied, the molecule falls apart with no barrier once it's put there at 3."}, {"member": "HCl", "note": "Of the 3 typical bonds studied, the molecule falls apart with no barrier once it's put there at 3."}, {"member": "HBr", "note": "Of the 3 typical bonds studied, the molecule falls apart with no barrier once it's put there at 2 and splits at another bond first at 1."}], "agreement": {"margin": 0.1, "all methods": {"on_each_member's_sign": {"agree": 3, "disagree": 0}, "on_each_pair's_order": {"agree": 2, "disagree": 0, "too_close_to_tell": 1}}, "r²SCAN against r²SCAN+rVV10": {"on_each_member's_sign": {"agree": 3, "disagree": 0}, "on_each_pair's_order": {"agree": 2, "disagree": 0, "too_close_to_tell": 1}, "mean_difference": 0.253, "mean_absolute_difference_as_percent_of_the_mean_size": 13.8, "mean_absolute_difference_in_changes_between_members_as_percent_of_their_mean_size": 22.9}, "rev-vdW-DF2 against r²SCAN+rVV10": {"on_each_member's_sign": {"agree": 3, "disagree": 0}, "on_each_pair's_order": {"agree": 2, "disagree": 0, "too_close_to_tell": 1}, "mean_difference": 0.213, "mean_absolute_difference_as_percent_of_the_mean_size": 11.6, "mean_absolute_difference_in_changes_between_members_as_percent_of_their_mean_size": 29.2}, "PBE0-D3(BJ) against r²SCAN+rVV10": {"on_each_member's_sign": {"agree": 3, "disagree": 0}, "on_each_pair's_order": {"agree": 2, "disagree": 0, "too_close_to_tell": 1}, "mean_difference": 0.0733, "mean_absolute_difference_as_percent_of_the_mean_size": 4.0, "mean_absolute_difference_in_changes_between_members_as_percent_of_their_mean_size": 15.6}}}, {"quantity": "a typical energy of reaction, in eV", "methods_and_checks": ["Plane-wave PAW DFT in VASP 6.6.1, at Γ, in periodic amorphous cells with no surface, which a learned potential quenched or annealed and DFT relaxed. The learned potential PET-MAD searched the bonds, and r²SCAN+rVV10 repeated a few. The other methods are single points at its structures. A molecule H–Y splits across a bond M–X, to give M–Y and X–H. It reacts, with no second one to help it, and energies have no zero-point term. A top is a path's highest saddle, and its barrier counts from the lowest minimum found before it, inside the film. A lowest value is among the few bonds that DFT repeated, and a typical one is a mean over about three near the potential's median. Energies over the free gas include the strain of making room in a cell of fixed volume, which a surface would spare, and which can outweigh the bonds' own energies in a dense film or for a large molecule. At a metal, Y usually ends among several cations, of which M is only one and needn't be the nearest, so a film's different bonds can give much the same products. In a silicate X may have no second Si, so that the reaction there cuts no bridge between two Si. These reactions missed our thin check against measurements: the lowest energies of reaction were about 1.1 eV (530%) too low, the measured ones lay between our lowest and typical ones, and one of three orders was wrong. In small molecules all four functionals put such tops about 0.2 eV (15%) under CCSD(T)'s, so their agreement doesn't bound the error. A typical value is also unsure by about 0.2 eV (11 to 27%), from the choice of bonds. In films with a metal, a harder search moved values by up to 0.4 eV (about half their size), and a large molecule's typical ones by far more."], "members": [{"member": "H₂", "note": "It's over 3 bonds. M and X stay bonded at 1 of them.", "r²SCAN+rVV10": 0.92, "r²SCAN": 1.05, "rev-vdW-DF2": 0.99, "PBE0-D3(BJ)": 0.85}, {"member": "NH₃", "note": "It's over 3 bonds. M and X stay bonded at 3 of them. A doubt at one of them: With the gas taken from the path's start, the film relaxes to a form 0.72 eV over its first, so energies over the bare film may be too high by as much, and the barrier off by as much.", "r²SCAN+rVV10": 1.76, "r²SCAN": 2.11, "rev-vdW-DF2": 2.03, "PBE0-D3(BJ)": 1.81}, {"member": "H₂O", "note": "It's over 3 bonds. The potential found a path of this reaction's own at only 14 of 24 random bonds. M and X stay bonded at 3 of them. A doubt at one of them: With the gas taken from the path's start, the film relaxes to a form 0.33 eV over its first, so energies over the bare film may be too high by as much, and the barrier off by as much.", "r²SCAN+rVV10": 0.48, "r²SCAN": 0.76, "rev-vdW-DF2": 0.82, "PBE0-D3(BJ)": 0.65}, {"member": "CH₃OH", "note": "It's over 3 bonds. The potential found a path of this reaction's own at only 13 of 24 random bonds. M and X stay bonded at 2 of them. A doubt at one of them: With the gas taken from the path's start, the film relaxes to a form 1.30 eV over its first, so energies over the bare film may be too high by as much. A doubt at one of them: With the gas taken from the path's start, the film relaxes to a form 0.67 eV over its first, so energies over the bare film may be too high by as much, and the barrier off by as much.", "r²SCAN+rVV10": 1.68, "r²SCAN": 2.24, "rev-vdW-DF2": 2.13, "PBE0-D3(BJ)": 1.87}, {"member": "HF", "note": "It's over 3 bonds. The potential found a path of this reaction's own at only 8 of 24 random bonds. M and X stay bonded at 3 of them. A doubt at one of them: With the gas taken from the path's start, the film relaxes to a form 0.11 eV over its first, so energies over the bare film may be too high by as much.", "r²SCAN+rVV10": -0.48, "r²SCAN": -0.26, "rev-vdW-DF2": -0.06, "PBE0-D3(BJ)": -0.21}, {"member": "HCl", "note": "It's over 3 bonds. The potential found a path of this reaction's own at only 12 of 24 random bonds. M and X stay bonded at 3 of them. A doubt at one of them: With the gas taken from the path's start, the film relaxes to a form 0.72 eV over its first, so energies over the bare film may be too high by as much. A doubt at one of them: With the gas taken from the path's start, the film relaxes to a form 0.11 eV over its first, so energies over the bare film may be too high by as much.", "r²SCAN+rVV10": 1.14, "r²SCAN": 1.55, "rev-vdW-DF2": 1.51, "PBE0-D3(BJ)": 1.19}, {"member": "HBr", "note": "It's over 3 bonds. M and X stay bonded at 3 of them. A doubt at one of them: With the gas taken from the path's start, the film relaxes to a form 1.71 eV over its first, so energies over the bare film may be too high by as much. A doubt at one of them: With the gas taken from the path's start, the film relaxes to a form 1.67 eV over its first, so energies over the bare film may be too high by as much.", "r²SCAN+rVV10": 1.46, "r²SCAN": 1.92, "rev-vdW-DF2": 1.77, "PBE0-D3(BJ)": 1.31}], "agreement": {"margin": 0.1, "all methods": {"on_each_member's_sign": {"agree": 6, "disagree": 0, "too_close_to_tell": 1}, "on_each_pair's_order": {"agree": 20, "disagree": 0, "too_close_to_tell": 1}}, "r²SCAN against r²SCAN+rVV10": {"on_each_member's_sign": {"agree": 7, "disagree": 0}, "on_each_pair's_order": {"agree": 20, "disagree": 0, "too_close_to_tell": 1}, "mean_difference": 0.344, "mean_absolute_difference_as_percent_of_the_mean_size": 30.4, "mean_absolute_difference_in_changes_between_members_as_percent_of_their_mean_size": 19.7}, "rev-vdW-DF2 against r²SCAN+rVV10": {"on_each_member's_sign": {"agree": 6, "disagree": 0, "too_close_to_tell": 1}, "on_each_pair's_order": {"agree": 20, "disagree": 0, "too_close_to_tell": 1}, "mean_difference": 0.319, "mean_absolute_difference_as_percent_of_the_mean_size": 28.2, "mean_absolute_difference_in_changes_between_members_as_percent_of_their_mean_size": 15.5}, "PBE0-D3(BJ) against r²SCAN+rVV10": {"on_each_member's_sign": {"agree": 7, "disagree": 0}, "on_each_pair's_order": {"agree": 20, "disagree": 0, "too_close_to_tell": 1}, "mean_difference": 0.0729, "mean_absolute_difference_as_percent_of_the_mean_size": 12.0, "mean_absolute_difference_in_changes_between_members_as_percent_of_their_mean_size": 19.7}}}]}